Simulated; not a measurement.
{"material": "ScPt on Si(111)", "family": "metallic compounds on silicon and germanium", "design": {"semiconductor": "Si", "face": "(111)", "contact": "ScPt"}, "name": "ScPt on Si(111)", "semiconductor": "Si", "semiconductor_face": "(111)", "contact": "ScPt", "contact_structure": "relaxed from COD 1523662", "contact_space_group": "Pm-3m", "spin": "none, so any magnetic order is left out", "terminating_element": null, "segregated_element": null, "method": "Periodic cells of alternating semiconductor and contact, each with two interfaces and its own orientation of the contact, which takes the strain. The learned potential PET-MAD chose each cell's endings and arrangement. Our DFT code then relaxed all but the semiconductor's middle in r²SCAN (PAW, 480 eV). A barrier joins r²SCAN's Fermi level to the bulk's HSE06 band edges through the electrostatic potential in that middle, with spin–orbit coupling in the valence edge. It and the interface energy are means of the cell's two interfaces. The interface energy is against the bulk semiconductor and the strained contact, whose strain energy is the learned potential's, at the chemical potentials given, and against the pure element for any added atoms. A relaxation has settled once its forces are under 0.12 eV/Å and the next step promises under 0.03 eV, or once they are under 0.35 eV/Å and two steps have gained under 0.03 eV.", "check_against_measurements": {"summary": "This method failed its comparison with measurements on such contacts. Against published barriers of 12 compound contacts on Si and Ge, half of them sputtered nitrides and most with one reading, it was 0.30 eV off (root mean square). The difference between two contacts was 0.36 eV off, which is worse than the 0.26 eV of predicting none, and had the right sign in only 7 of 18 pairs that differ by 0.2 eV or more. Three of the nitrides, including the worst miss, had an amorphous layer at the interface, which the calculation lacks, but it fails without them too. SiGe and interface energies are unchecked. So these values are this method's, and aren't known to be a real contact's.", "properties": {}}, "notes": ["every interface is clean and at 0 K; the search lets the outer 3 to 4 Å of each crystal mix, which for a reactive metal can take up most or all of the contact, as that may be only 11 Å thick", "the search is short and can miss the lowest arrangement, and the barriers have no image lowering or band bending", "the k-mesh is shifted to leave out the zone's centre, so states at a band's very edge aren't sampled; a negative barrier means that the Fermi level lies in the band, and its size is rough", "VASP supplied the band edges' small steps from the k-mesh to the true extrema, and the spin–orbit shift"], "caution": "Some of these results are doubtful; see the notes after them.", "electron_barrier_eV": 0.26, "hole_barrier_eV": 0.86, "hse06_band_gap_eV": 1.12, "interface_energy_J_per_m2": 0.19, "values_are": "means over the cells", "cells_without_a_result": 0, "barrier_standard_error_eV": 0.07, "barrier_standard_error_is": "from the 0.14 eV by which such a contact's cells usually scatter", "chemical_potentials_against_the_elements_eV": {"Si": 0.0, "Sc": -1.32, "Pt": -1.32}, "cells": [{"contact_face": "(110)", "contact_strains_percent": [1.4, -3.4], "area_angstrom2": 89.7, "formula": "Pt34Sc36Si114", "electron_barrier_eV": 0.36, "hole_barrier_eV": 0.76, "interface_energy_J_per_m2": 0.18, "k_mesh": [4, 2, 1], "largest_force_eV_per_angstrom": 0.101, "relaxation_settled": true, "thickest_mixed_layer_angstrom": 0.6, "contact_atoms": 70, "contact_atoms_over_3.6_angstrom_from_the_semiconductors": 40, "structure_from_the_learned_potential": {"lattice_angstrom": [[0.0, 6.662, 0.0], [-13.463, -3.331, 0.0], [-3.135, 2.405, 39.112]], "species": ["Sc", "Sc", "Sc", "Sc", "Sc", "Sc", "Pt", "Pt", "Pt", "Pt", "Pt", "Pt", "Pt", "Pt", "Pt", "Pt", "Pt", "Si", "Sc", "Sc", "Sc", "Sc", "Sc", "Sc", "Si", "Si", "Si", "Si", "Si", "Si", "Si", "Si", "Si", "Si", "Si", "Si", "Si", "Si", "Si", "Si", "Si", "Si", "Si", "Si", "Si", "Si", "Si", "Si", "Si", "Si", "Si", "Si", "Si", "Si", "Si", "Si", "Si", "Si", "Si", "Si", "Si", "Si", "Si", "Si", "Si", "Si", "Si", "Si", "Si", "Si", "Si", "Si", "Si", "Si", "Si", "Si", "Si", "Si", "Si", "Si", "Si", "Si", "Si", "Si", "Si", "Si", "Si", "Si", "Si", "Si", "Si", "Si", "Si", "Si", "Si", "Si", "Si", "Si", "Si", "Si", "Si", "Si", "Si", "Si", "Si", "Si", "Si", "Si", "Si", "Si", "Si", "Si", "Si", "Si", "Si", "Si", "Si", "Si", "Si", "Si", "Si", "Si", "Si", "Si", "Si", "Si", "Si", "Si", "Si", "Si", "Si", "Si", "Si", "Si", "Si", "Si", "Sc", "Sc", "Sc", "Sc", "Sc", "Sc", "Si", "Pt", "Pt", "Pt", "Pt", "Pt", "Pt", "Pt", "Pt", "Pt", "Pt", "Pt", "Sc", "Sc", "Sc", "Sc", "Sc", "Sc", "Sc", "Pt", "Sc", "Pt", "Sc", "Pt", "Sc", "Pt", "Sc", "Pt", "Sc", "Pt", "Sc", "Pt", "Sc", "Pt", "Sc", "Pt", "Sc", "Pt", "Sc", "Pt", "Sc", "Pt"], "cartesian_positions_angstrom": [[-11.398, 0.298, -16.293], [-7.01, 3.8, -16.102], [-2.393, 0.531, -16.071], [-7.043, 0.386, -16.045], [-2.469, 3.694, -16.028], [-11.508, 3.706, -15.981], [-9.273, 2.104, -16.021], [-0.24, 5.334, -15.997], [-4.863, 2.08, -15.838], [-4.616, 5.468, -15.958], [-0.159, 2.128, -15.541], [-9.301, -1.346, -15.565], [-7.073, 2.186, -13.918], [-2.484, 5.523, -13.938], [-11.502, 1.727, -13.936], [-6.931, -1.324, -13.858], [-2.567, 2.023, -13.817], [-11.483, -0.992, -13.937], [-4.73, 3.766, -13.571], [-4.792, 0.43, -13.558], [-9.096, 0.402, -13.467], [-0.418, 3.776, -13.401], [-9.445, 3.687, -13.429], [-0.089, 0.39, -13.433], [-7.586, 2.179, -11.548], [-2.009, 5.516, -11.557], [-5.935, -1.204, -11.522], [-11.52, 2.146, -11.567], [-3.659, 2.132, -11.506], [-9.685, -1.154, -11.299], [-13.382, -1.164, -11.269], [-3.923, -0.076, -10.647], [-5.675, 3.257, -10.648], [-9.582, 3.251, -10.621], [-0.008, 6.569, -10.623], [-7.735, -0.02, -10.581], [-1.864, 3.318, -10.574], [-11.531, 0.017, -10.494], [-3.868, 0.001, -8.278], [-5.734, 3.334, -8.279], [-9.6, 3.327, -8.261], [-0.002, 6.653, -8.262], [-7.692, 0.02, -8.233], [-1.912, 3.354, -8.229], [-11.531, 0.026, -8.179], [-7.67, 4.446, -7.485], [-1.932, 1.116, -7.486], [-11.534, -2.22, -7.476], [-5.764, 1.124, -7.464], [-3.84, 4.454, -7.461], [-9.602, 1.122, -7.44], [0.001, 4.451, -7.438], [-7.693, 4.442, -5.104], [-3.846, 4.442, -5.104], [-5.77, 1.11, -5.104], [0.0, 4.442, -5.104], [-1.923, 1.11, -5.104], [-9.616, 1.11, -5.104], [-11.539, -2.221, -5.104], [-5.77, -1.11, -4.318], [-1.923, 5.552, -4.318], [-3.846, 2.221, -4.318], [-11.539, 2.221, -4.318], [0.0, 2.221, -4.318], [-7.693, 2.221, -4.318], [-9.616, -1.11, -4.318], [-5.77, -1.11, -1.963], [-1.923, 5.552, -1.963], [-3.846, 2.221, -1.963], [-11.539, 2.221, -1.963], [0.0, 2.221, -1.963], [-7.693, 2.221, -1.963], [-9.616, -1.11, -1.963], [-3.846, 0.0, -1.178], [0.0, 6.662, -1.178], [-1.923, 3.331, -1.178], [-9.616, 3.331, -1.178], [-11.539, 0.0, -1.178], [-5.77, 3.331, -1.178], [-7.693, 0.0, -1.178], [-3.846, 0.0, 1.178], [0.0, 6.662, 1.178], [-1.923, 3.331, 1.178], [-9.616, 3.331, 1.178], [-11.539, 0.0, 1.178], [-5.77, 3.331, 1.178], [-7.693, 0.0, 1.178], [-1.923, 1.11, 1.963], [-11.539, -2.221, 1.963], [0.0, 4.442, 1.963], [-7.693, 4.442, 1.963], [-9.616, 1.11, 1.963], [-3.846, 4.442, 1.963], [-5.77, 1.11, 1.963], [-1.923, 1.11, 4.318], [-11.539, -2.221, 4.318], [0.0, 4.442, 4.318], [-7.693, 4.442, 4.318], [-9.616, 1.11, 4.318], [-3.846, 4.442, 4.318], [-5.77, 1.11, 4.318], [0.0, 2.221, 5.104], [-9.616, -1.11, 5.104], [-11.539, 2.221, 5.104], [-5.77, -1.11, 5.104], [-7.693, 2.221, 5.104], [-1.923, 5.552, 5.104], [-3.846, 2.221, 5.104], [-5.772, -1.119, 7.438], [-9.629, -1.121, 7.44], [-13.466, -1.126, 7.462], [-1.931, 5.537, 7.46], [-7.699, 2.217, 7.476], [-3.838, 2.216, 7.487], [-11.56, 2.214, 7.484], [-7.702, -0.027, 8.184], [-3.858, -0.023, 8.226], [-11.541, -0.021, 8.231], [-9.631, 3.337, 8.259], [-5.769, 3.341, 8.261], [-1.899, 3.328, 8.275], [-0.035, -0.005, 8.275], [-7.705, -0.012, 10.5], [-3.907, 0.012, 10.572], [-11.503, 0.017, 10.577], [-9.652, 3.415, 10.619], [-5.762, 3.424, 10.623], [-1.847, 3.406, 10.642], [-0.097, 0.074, 10.643], [-5.847, 1.164, 11.271], [-9.559, 1.158, 11.293], [-2.114, 1.199, 11.502], [-13.299, 1.202, 11.52], [-7.713, 4.518, 11.57], [-3.759, 4.474, 11.556], [-11.651, -2.181, 11.544], [-9.79, 2.973, 13.433], [-5.682, 2.947, 13.436], [-10.13, -0.404, 13.463], [-5.357, -0.442, 13.409], [-0.981, 2.906, 13.561], [-1.036, 6.229, 13.567], [-7.753, 0.999, 13.946], [-3.206, 1.313, 13.812], [-12.301, 1.321, 13.86], [-7.734, -1.733, 13.94], [-3.291, 4.472, 13.935], [-12.165, -2.18, 13.911], [-9.929, 1.328, 15.575], [-5.605, 1.209, 15.542], [-0.909, 1.246, 15.833], [-1.146, 4.531, 15.96], [-9.953, -2.091, 16.015], [-5.522, 4.65, 16.004], [-7.723, 2.953, 15.994], [-3.294, -0.363, 16.023], [-12.187, -0.388, 16.044], [-3.364, 2.8, 16.072], [-12.204, 2.865, 16.095], [-7.811, -0.306, 16.294], [-5.518, -0.398, 18.34], [-3.333, 4.536, 18.265], [-10.065, -0.456, 18.427], [-7.825, 4.51, 18.389], [-1.089, 2.833, 18.268], [-12.273, -2.102, 18.47], [-5.58, 2.806, 18.303], [-3.338, 1.245, 18.701], [-9.987, 2.81, 18.306], [-7.78, 1.166, 18.746], [-1.104, 6.281, 18.262], [-12.308, 1.186, 18.396], [-7.783, -0.53, 20.842], [-5.551, 4.503, 20.419], [-12.371, -0.386, 20.81], [-10.074, -2.139, 20.653], [-3.305, 2.942, 20.812], [-1.068, 1.233, 20.731], [-7.801, 2.91, 20.845], [-5.558, 1.211, 20.846], [-12.288, 2.878, 20.68], [-10.049, 1.232, 20.71], [-3.369, -0.518, 20.774], [-1.114, 4.59, 20.356]]}, "structure_relaxed_in_r2scan": {"lattice_angstrom": [[0.0, 6.662, 0.0], [-13.463, -3.331, 0.0], [-3.106, 2.362, 39.298]], "species": ["Sc", "Sc", "Sc", "Sc", "Sc", "Sc", "Pt", "Pt", "Pt", "Pt", "Pt", "Pt", "Pt", "Pt", "Pt", "Pt", "Pt", "Si", "Sc", "Sc", "Sc", "Sc", "Sc", "Sc", "Si", "Si", "Si", "Si", "Si", "Si", "Si", "Si", "Si", "Si", "Si", "Si", "Si", "Si", "Si", "Si", "Si", "Si", "Si", "Si", "Si", "Si", "Si", "Si", "Si", "Si", "Si", "Si", "Si", "Si", "Si", "Si", "Si", "Si", "Si", "Si", "Si", "Si", "Si", "Si", "Si", "Si", "Si", "Si", "Si", "Si", "Si", "Si", "Si", "Si", "Si", "Si", "Si", "Si", "Si", "Si", "Si", "Si", "Si", "Si", "Si", "Si", "Si", "Si", "Si", "Si", "Si", "Si", "Si", "Si", "Si", "Si", "Si", "Si", "Si", "Si", "Si", "Si", "Si", "Si", "Si", "Si", "Si", "Si", "Si", "Si", "Si", "Si", "Si", "Si", "Si", "Si", "Si", "Si", "Si", "Si", "Si", "Si", "Si", "Si", "Si", "Si", "Si", "Si", "Si", "Si", "Si", "Si", "Si", "Si", "Si", "Si", "Sc", "Sc", "Sc", "Sc", "Sc", "Sc", "Si", "Pt", "Pt", "Pt", "Pt", "Pt", "Pt", "Pt", "Pt", "Pt", "Pt", "Pt", "Sc", "Sc", "Sc", "Sc", "Sc", "Sc", "Sc", "Pt", "Sc", "Pt", "Sc", "Pt", "Sc", "Pt", "Sc", "Pt", "Sc", "Pt", "Sc", "Pt", "Sc", "Pt", "Sc", "Pt", "Sc", "Pt", "Sc", "Pt", "Sc", "Pt"], "cartesian_positions_angstrom": [[-11.415, 0.259, -16.359], [-7.038, 3.779, -16.138], [-2.409, 0.508, -16.102], [-7.058, 0.386, -16.119], [-2.472, 3.685, -16.117], [-11.52, 3.683, -16.064], [-9.283, 2.085, -16.046], [-0.253, 5.328, -15.989], [-4.871, 2.069, -15.834], [-4.631, 5.458, -15.959], [-0.173, 2.107, -15.538], [-9.322, -1.365, -15.574], [-7.081, 2.148, -13.898], [-2.492, 5.484, -13.909], [-11.524, 1.729, -13.964], [-6.94, -1.274, -13.852], [-2.573, 2.071, -13.811], [-11.496, -1.048, -13.969], [-4.761, 3.762, -13.612], [-4.771, 0.426, -13.593], [-9.148, 0.386, -13.479], [-0.404, 3.751, -13.416], [-9.502, 3.691, -13.434], [-0.043, 0.387, -13.435], [-7.585, 2.182, -11.532], [-2.0, 5.523, -11.534], [-5.937, -1.195, -11.508], [-11.517, 2.136, -11.589], [-3.661, 2.142, -11.488], [-9.656, -1.166, -11.293], [-13.381, -1.17, -11.273], [-3.92, -0.083, -10.647], [-5.676, 3.252, -10.644], [-9.585, 3.235, -10.601], [0.004, 6.558, -10.602], [-7.732, -0.019, -10.56], [-1.853, 3.316, -10.562], [-11.517, 0.006, -10.508], [-3.871, 0.011, -8.273], [-5.732, 3.345, -8.272], [-9.603, 3.328, -8.244], [0.003, 6.658, -8.244], [-7.691, 0.031, -8.218], [-1.908, 3.362, -8.219], [-11.529, 0.027, -8.186], [-7.67, 4.45, -7.482], [-1.933, 1.118, -7.485], [-11.532, -2.216, -7.471], [-5.765, 1.132, -7.458], [-3.837, 4.461, -7.457], [-9.606, 1.121, -7.433], [0.007, 4.451, -7.434], [-7.693, 4.442, -5.104], [-3.846, 4.442, -5.104], [-5.77, 1.11, -5.104], [0.0, 4.442, -5.104], [-1.923, 1.11, -5.104], [-9.616, 1.11, -5.104], [-11.539, -2.221, -5.104], [-5.77, -1.11, -4.318], [-1.923, 5.552, -4.318], [-3.846, 2.221, -4.318], [-11.539, 2.221, -4.318], [0.0, 2.221, -4.318], [-7.693, 2.221, -4.318], [-9.616, -1.11, -4.318], [-5.77, -1.11, -1.963], [-1.923, 5.552, -1.963], [-3.846, 2.221, -1.963], [-11.539, 2.221, -1.963], [0.0, 2.221, -1.963], [-7.693, 2.221, -1.963], [-9.616, -1.11, -1.963], [-3.846, 0.0, -1.178], [0.0, 6.662, -1.178], [-1.923, 3.331, -1.178], [-9.616, 3.331, -1.178], [-11.539, 0.0, -1.178], [-5.77, 3.331, -1.178], [-7.693, 0.0, -1.178], [-3.846, 0.0, 1.178], [0.0, 6.662, 1.178], [-1.923, 3.331, 1.178], [-9.616, 3.331, 1.178], [-11.539, 0.0, 1.178], [-5.77, 3.331, 1.178], [-7.693, 0.0, 1.178], [-1.923, 1.11, 1.963], [-11.539, -2.221, 1.963], [0.0, 4.442, 1.963], [-7.693, 4.442, 1.963], [-9.616, 1.11, 1.963], [-3.846, 4.442, 1.963], [-5.77, 1.11, 1.963], [-1.923, 1.11, 4.318], [-11.539, -2.221, 4.318], [0.0, 4.442, 4.318], [-7.693, 4.442, 4.318], [-9.616, 1.11, 4.318], [-3.846, 4.442, 4.318], [-5.77, 1.11, 4.318], [0.0, 2.221, 5.104], [-9.616, -1.11, 5.104], [-11.539, 2.221, 5.104], [-5.77, -1.11, 5.104], [-7.693, 2.221, 5.104], [-1.923, 5.552, 5.104], [-3.846, 2.221, 5.104], [-5.777, -1.12, 7.431], [-9.626, -1.121, 7.43], [-13.467, -1.131, 7.455], [-1.934, 5.533, 7.454], [-7.7, 2.215, 7.467], [-3.837, 2.213, 7.482], [-11.562, 2.212, 7.478], [-7.703, -0.027, 8.18], [-3.862, -0.031, 8.215], [-11.541, -0.031, 8.212], [-9.63, 3.334, 8.236], [-5.772, 3.335, 8.238], [-1.899, 3.321, 8.266], [-0.038, -0.014, 8.264], [-7.715, -0.007, 10.498], [-3.92, 0.016, 10.555], [-11.498, 0.02, 10.55], [-9.646, 3.429, 10.59], [-5.775, 3.436, 10.593], [-1.852, 3.416, 10.635], [-0.095, 0.08, 10.632], [-5.856, 1.171, 11.265], [-9.573, 1.168, 11.281], [-2.109, 1.192, 11.472], [-13.298, 1.195, 11.489], [-7.716, 4.525, 11.575], [-3.772, 4.472, 11.523], [-11.646, -2.182, 11.514], [-9.737, 2.972, 13.416], [-5.724, 2.951, 13.42], [-10.083, -0.388, 13.454], [-5.372, -0.42, 13.403], [-1.004, 2.909, 13.571], [-1.009, 6.236, 13.585], [-7.738, 1.056, 13.93], [-3.199, 1.266, 13.789], [-12.294, 1.274, 13.822], [-7.712, -1.734, 13.947], [-3.278, 4.514, 13.892], [-12.155, -2.14, 13.874], [-9.914, 1.348, 15.552], [-5.595, 1.231, 15.513], [-0.895, 1.258, 15.813], [-1.14, 4.547, 15.934], [-9.95, -2.068, 16.021], [-5.519, 4.665, 15.975], [-7.719, 2.975, 16.038], [-3.301, -0.349, 16.08], [-12.185, -0.378, 16.081], [-3.358, 2.822, 16.081], [-12.19, 2.885, 16.096], [-7.805, -0.255, 16.318], [-5.509, -0.4, 18.384], [-3.32, 4.523, 18.297], [-10.052, -0.461, 18.484], [-7.805, 4.521, 18.412], [-1.108, 2.81, 18.313], [-12.246, -2.143, 18.484], [-5.561, 2.791, 18.354], [-3.333, 1.234, 18.825], [-9.966, 2.791, 18.363], [-7.775, 1.143, 18.846], [-1.113, 6.284, 18.3], [-12.323, 1.172, 18.414], [-7.774, -0.544, 20.945], [-5.553, 4.514, 20.429], [-12.381, -0.384, 20.89], [-10.091, -2.108, 20.714], [-3.32, 2.95, 20.906], [-1.075, 1.203, 20.839], [-7.772, 2.922, 20.949], [-5.562, 1.202, 20.955], [-12.287, 2.881, 20.748], [-10.031, 1.229, 20.826], [-3.368, -0.521, 20.867], [-1.106, 4.602, 20.397]]}}, {"contact_face": "(100)", "contact_strains_percent": [2.5, 1.4], "area_angstrom2": 89.7, "formula": "Pt40Sc34Si98", "electron_barrier_eV": 0.31, "hole_barrier_eV": 0.81, "interface_energy_J_per_m2": 0.12, "k_mesh": [4, 2, 1], "largest_force_eV_per_angstrom": 0.095, "relaxation_settled": true, "thickest_mixed_layer_angstrom": 0.4, "contact_atoms": 74, "contact_atoms_over_3.6_angstrom_from_the_semiconductors": 40, "structure_from_the_learned_potential": {"lattice_angstrom": [[0.0, 6.662, 0.0], [-13.463, -3.331, 0.0], [3.983, -0.271, 36.234]], "species": ["Pt", "Pt", "Pt", "Pt", "Pt", "Pt", "Pt", "Pt", "Sc", "Sc", "Sc", "Sc", "Sc", "Sc", "Sc", "Sc", "Pt", "Pt", "Pt", "Pt", "Pt", "Pt", "Pt", "Pt", "Si", "Si", "Si", "Si", "Si", "Si", "Si", "Sc", "Si", "Si", "Si", "Si", "Si", "Si", "Si", "Si", "Si", "Si", "Si", "Si", "Si", "Si", "Si", "Si", "Si", "Si", "Si", "Si", "Si", "Si", "Si", "Si", "Si", "Si", "Si", "Si", "Si", "Si", "Si", "Si", "Si", "Si", "Si", "Si", "Si", "Si", "Si", "Si", "Si", "Si", "Si", "Si", "Si", "Si", "Si", "Si", "Si", "Si", "Si", "Si", "Si", "Si", "Si", "Si", "Si", "Si", "Si", "Si", "Si", "Si", "Si", "Si", "Si", "Si", "Si", "Si", "Si", "Si", "Si", "Si", "Si", "Si", "Si", "Si", "Si", "Si", "Si", "Si", "Si", "Si", "Si", "Si", "Sc", "Si", "Si", "Si", "Si", "Si", "Si", "Si", "Pt", "Pt", "Pt", "Pt", "Pt", "Pt", "Pt", "Pt", "Sc", "Sc", "Sc", "Sc", "Sc", "Sc", "Sc", "Sc", "Pt", "Pt", "Pt", "Pt", "Pt", "Pt", "Pt", "Pt", "Sc", "Sc", "Sc", "Sc", "Sc", "Sc", "Sc", "Sc", "Pt", "Pt", "Pt", "Pt", "Pt", "Pt", "Pt", "Pt", "Sc", "Sc", "Sc", "Sc", "Sc", "Sc", "Sc", "Sc"], "cartesian_positions_angstrom": [[-10.484, 1.686, -15.151], [-0.372, 1.936, -14.977], [-7.475, -1.548, -14.951], [-4.204, 1.699, -14.794], [-0.723, 5.165, -14.881], [-10.67, -1.532, -15.028], [-3.812, 5.233, -14.747], [-7.255, 1.716, -14.914], [-2.27, 3.263, -13.488], [-5.744, 3.587, -13.433], [-12.466, -3.155, -13.427], [-9.163, 3.301, -13.444], [-12.158, 0.334, -13.436], [-8.924, 0.062, -13.314], [-5.668, 0.087, -13.072], [-2.287, 0.124, -12.834], [-10.696, -1.535, -11.879], [-4.177, 2.047, -11.734], [-3.742, 4.744, -11.702], [-0.674, 4.738, -11.732], [-7.371, 2.071, -11.626], [-0.265, 2.031, -11.8], [-7.767, -1.833, -11.565], [-11.412, 2.282, -11.314], [-5.735, 3.782, -10.65], [-2.188, 3.06, -10.667], [-0.039, 0.036, -10.643], [-9.384, 3.311, -10.633], [-4.344, 0.025, -10.512], [-12.108, 0.076, -10.632], [-6.798, 0.05, -10.49], [-9.446, 0.436, -10.238], [-1.964, 3.303, -8.306], [-5.745, 3.411, -8.29], [-3.849, 0.023, -8.218], [-0.012, 6.664, -8.287], [-9.571, 3.332, -8.28], [-11.609, -0.036, -8.274], [-7.575, -0.005, -8.196], [-0.043, 4.445, -7.483], [-11.536, -2.26, -7.481], [-1.918, 1.115, -7.46], [-9.61, 1.1, -7.483], [-3.833, 4.464, -7.451], [-5.723, 1.197, -7.432], [-7.662, 4.435, -7.436], [-7.693, 4.442, -5.104], [-3.846, 4.442, -5.104], [-5.77, 1.11, -5.104], [0.0, 4.442, -5.104], [-1.923, 1.11, -5.104], [-9.616, 1.11, -5.104], [-11.539, -2.221, -5.104], [-5.77, -1.11, -4.318], [-1.923, 5.552, -4.318], [-3.846, 2.221, -4.318], [-11.539, 2.221, -4.318], [0.0, 2.221, -4.318], [-7.693, 2.221, -4.318], [-9.616, -1.11, -4.318], [-5.77, -1.11, -1.963], [-1.923, 5.552, -1.963], [-3.846, 2.221, -1.963], [-11.539, 2.221, -1.963], [0.0, 2.221, -1.963], [-7.693, 2.221, -1.963], [-9.616, -1.11, -1.963], [-3.846, 0.0, -1.178], [0.0, 6.662, -1.178], [-1.923, 3.331, -1.178], [-9.616, 3.331, -1.178], [-11.539, 0.0, -1.178], [-5.77, 3.331, -1.178], [-7.693, 0.0, -1.178], [-3.846, 0.0, 1.178], [0.0, 6.662, 1.178], [-1.923, 3.331, 1.178], [-9.616, 3.331, 1.178], [-11.539, 0.0, 1.178], [-5.77, 3.331, 1.178], [-7.693, 0.0, 1.178], [-1.923, 1.11, 1.963], [-11.539, -2.221, 1.963], [0.0, 4.442, 1.963], [-7.693, 4.442, 1.963], [-9.616, 1.11, 1.963], [-3.846, 4.442, 1.963], [-5.77, 1.11, 1.963], [-1.923, 1.11, 4.318], [-11.539, -2.221, 4.318], [0.0, 4.442, 4.318], [-7.693, 4.442, 4.318], [-9.616, 1.11, 4.318], [-3.846, 4.442, 4.318], [-5.77, 1.11, 4.318], [0.0, 2.221, 5.104], [-9.616, -1.11, 5.104], [-11.539, 2.221, 5.104], [-5.77, -1.11, 5.104], [-7.693, 2.221, 5.104], [-1.923, 5.552, 5.104], [-3.846, 2.221, 5.104], [-9.645, -1.106, 7.436], [-11.584, 2.131, 7.431], [-13.478, -1.134, 7.45], [-1.927, 5.548, 7.459], [-5.771, -1.075, 7.479], [-7.697, 2.229, 7.483], [-3.8, 2.214, 7.481], [-9.731, 3.333, 8.194], [-5.697, 3.364, 8.27], [-7.733, -0.005, 8.279], [-13.457, 3.305, 8.217], [-3.834, -0.004, 8.284], [-11.564, -0.084, 8.288], [-1.883, 3.362, 8.304], [-7.865, 2.892, 10.25], [-10.512, 3.29, 10.488], [-12.967, 3.313, 10.511], [-5.199, 3.267, 10.634], [-7.917, 0.017, 10.633], [-3.806, -0.029, 10.64], [-1.66, 3.613, 10.664], [-11.571, -0.441, 10.647], [-5.895, 1.052, 11.318], [-9.542, -1.489, 11.561], [-3.579, 4.642, 11.813], [-9.933, 1.27, 11.621], [-3.168, 1.933, 11.725], [-0.105, 1.925, 11.699], [-13.133, 1.29, 11.727], [-6.623, 4.864, 11.888], [-1.56, -0.116, 12.838], [-11.645, 3.261, 13.07], [-8.396, 3.279, 13.319], [-5.155, 2.991, 13.437], [-8.146, 0.04, 13.448], [-4.84, -0.176, 13.43], [-11.564, -0.231, 13.432], [-1.573, 3.411, 13.492], [-10.062, 1.624, 14.928], [-13.496, -1.886, 14.759], [-3.118, 1.494, 14.868], [-6.644, 4.865, 15.023], [-13.117, 1.656, 14.778], [-9.872, -1.783, 14.954], [-3.489, 4.718, 14.983], [-6.853, 1.662, 15.16], [-11.748, -0.1, 16.514], [-1.528, 3.14, 16.528], [-4.951, 3.131, 16.569], [-8.431, 3.259, 16.623], [-11.734, 3.311, 16.464], [-1.574, -0.26, 16.317], [-4.963, -0.099, 16.504], [-8.414, -0.1, 16.589], [-10.172, -1.755, 18.212], [-13.444, -1.868, 18.155], [-3.096, 1.446, 18.078], [-6.684, 1.531, 18.119], [-10.23, 1.606, 18.16], [-13.368, 1.59, 18.09], [-3.194, 4.83, 18.02], [-6.644, 4.863, 18.113], [-11.814, -0.078, 19.71], [-1.597, 3.165, 19.716], [-4.924, 3.156, 19.643], [-8.372, 3.173, 19.725], [-11.758, 3.318, 19.92], [-1.604, -0.254, 19.781], [-4.906, -0.18, 19.619], [-8.384, -0.079, 19.664]]}, "structure_relaxed_in_r2scan": {"lattice_angstrom": [[0.0, 6.662, 0.0], [-13.463, -3.331, 0.0], [3.964, -0.286, 36.26]], "species": ["Pt", "Pt", "Pt", "Pt", "Pt", "Pt", "Pt", "Pt", "Sc", "Sc", "Sc", "Sc", "Sc", "Sc", "Sc", "Sc", "Pt", "Pt", "Pt", "Pt", "Pt", "Pt", "Pt", "Pt", "Si", "Si", "Si", "Si", "Si", "Si", "Si", "Sc", "Si", "Si", "Si", "Si", "Si", "Si", "Si", "Si", "Si", "Si", "Si", "Si", "Si", "Si", "Si", "Si", "Si", "Si", "Si", "Si", "Si", "Si", "Si", "Si", "Si", "Si", "Si", "Si", "Si", "Si", "Si", "Si", "Si", "Si", "Si", "Si", "Si", "Si", "Si", "Si", "Si", "Si", "Si", "Si", "Si", "Si", "Si", "Si", "Si", "Si", "Si", "Si", "Si", "Si", "Si", "Si", "Si", "Si", "Si", "Si", "Si", "Si", "Si", "Si", "Si", "Si", "Si", "Si", "Si", "Si", "Si", "Si", "Si", "Si", "Si", "Si", "Si", "Si", "Si", "Si", "Si", "Si", "Si", "Si", "Sc", "Si", "Si", "Si", "Si", "Si", "Si", "Si", "Pt", "Pt", "Pt", "Pt", "Pt", "Pt", "Pt", "Pt", "Sc", "Sc", "Sc", "Sc", "Sc", "Sc", "Sc", "Sc", "Pt", "Pt", "Pt", "Pt", "Pt", "Pt", "Pt", "Pt", "Sc", "Sc", "Sc", "Sc", "Sc", "Sc", "Sc", "Sc", "Pt", "Pt", "Pt", "Pt", "Pt", "Pt", "Pt", "Pt", "Sc", "Sc", "Sc", "Sc", "Sc", "Sc", "Sc", "Sc"], "cartesian_positions_angstrom": [[-10.506, 1.71, -15.147], [-0.383, 1.996, -14.977], [-7.423, -1.582, -15.031], [-4.181, 1.707, -14.782], [-0.663, 5.164, -14.921], [-10.647, -1.533, -15.036], [-3.816, 5.235, -14.765], [-7.254, 1.761, -14.931], [-2.269, 3.294, -13.482], [-5.744, 3.572, -13.412], [-12.465, -3.134, -13.399], [-9.132, 3.304, -13.452], [-12.165, 0.362, -13.409], [-8.878, 0.053, -13.306], [-5.638, 0.084, -13.017], [-2.289, 0.152, -12.755], [-10.644, -1.506, -11.955], [-4.168, 2.051, -11.714], [-3.749, 4.74, -11.665], [-0.731, 4.763, -11.679], [-7.43, 2.058, -11.604], [-0.279, 2.043, -11.827], [-7.797, -1.845, -11.479], [-11.483, 2.231, -11.244], [-5.753, 3.735, -10.662], [-2.196, 3.071, -10.67], [-0.045, 0.067, -10.642], [-9.452, 3.287, -10.634], [-4.354, 0.025, -10.502], [-12.112, -0.004, -10.629], [-6.804, 0.049, -10.473], [-9.441, 0.401, -10.229], [-1.964, 3.3, -8.316], [-5.749, 3.406, -8.302], [-3.846, 0.022, -8.22], [-0.003, 6.67, -8.287], [-9.58, 3.342, -8.285], [-11.613, -0.029, -8.279], [-7.572, 0.007, -8.186], [-0.05, 4.445, -7.489], [-11.534, -2.252, -7.477], [-1.914, 1.114, -7.461], [-9.613, 1.115, -7.478], [-3.836, 4.455, -7.458], [-5.714, 1.198, -7.429], [-7.666, 4.434, -7.444], [-7.693, 4.442, -5.104], [-3.846, 4.442, -5.104], [-5.77, 1.11, -5.104], [0.0, 4.442, -5.104], [-1.923, 1.11, -5.104], [-9.616, 1.11, -5.104], [-11.539, -2.221, -5.104], [-5.77, -1.11, -4.318], [-1.923, 5.552, -4.318], [-3.846, 2.221, -4.318], [-11.539, 2.221, -4.318], [0.0, 2.221, -4.318], [-7.693, 2.221, -4.318], [-9.616, -1.11, -4.318], [-5.77, -1.11, -1.963], [-1.923, 5.552, -1.963], [-3.846, 2.221, -1.963], [-11.539, 2.221, -1.963], [0.0, 2.221, -1.963], [-7.693, 2.221, -1.963], [-9.616, -1.11, -1.963], [-3.846, 0.0, -1.178], [0.0, 6.662, -1.178], [-1.923, 3.331, -1.178], [-9.616, 3.331, -1.178], [-11.539, 0.0, -1.178], [-5.77, 3.331, -1.178], [-7.693, 0.0, -1.178], [-3.846, 0.0, 1.178], [0.0, 6.662, 1.178], [-1.923, 3.331, 1.178], [-9.616, 3.331, 1.178], [-11.539, 0.0, 1.178], [-5.77, 3.331, 1.178], [-7.693, 0.0, 1.178], [-1.923, 1.11, 1.963], [-11.539, -2.221, 1.963], [0.0, 4.442, 1.963], [-7.693, 4.442, 1.963], [-9.616, 1.11, 1.963], [-3.846, 4.442, 1.963], [-5.77, 1.11, 1.963], [-1.923, 1.11, 4.318], [-11.539, -2.221, 4.318], [0.0, 4.442, 4.318], [-7.693, 4.442, 4.318], [-9.616, 1.11, 4.318], [-3.846, 4.442, 4.318], [-5.77, 1.11, 4.318], [0.0, 2.221, 5.104], [-9.616, -1.11, 5.104], [-11.539, 2.221, 5.104], [-5.77, -1.11, 5.104], [-7.693, 2.221, 5.104], [-1.923, 5.552, 5.104], [-3.846, 2.221, 5.104], [-9.642, -1.103, 7.443], [-11.593, 2.133, 7.429], [-13.472, -1.123, 7.457], [-1.93, 5.548, 7.461], [-5.772, -1.08, 7.477], [-7.693, 2.216, 7.478], [-3.794, 2.216, 7.489], [-9.735, 3.324, 8.184], [-5.692, 3.36, 8.28], [-7.726, -0.012, 8.284], [-13.461, 3.31, 8.218], [-3.841, -0.008, 8.288], [-11.558, -0.076, 8.3], [-1.882, 3.362, 8.316], [-7.865, 2.934, 10.23], [-10.501, 3.291, 10.47], [-12.954, 3.314, 10.499], [-5.193, 3.337, 10.63], [-7.853, 0.045, 10.632], [-3.794, -0.067, 10.645], [-1.65, 3.594, 10.669], [-11.554, -0.4, 10.66], [-5.82, 1.101, 11.242], [-9.51, -1.479, 11.479], [-3.564, 4.621, 11.834], [-9.875, 1.28, 11.598], [-3.112, 1.902, 11.679], [-0.094, 1.927, 11.668], [-13.141, 1.285, 11.702], [-6.662, 4.841, 11.955], [-1.552, -0.145, 12.763], [-11.667, 3.265, 13.009], [-8.432, 3.284, 13.304], [-5.146, 2.962, 13.408], [-8.172, 0.032, 13.449], [-4.841, -0.197, 13.397], [-11.562, -0.217, 13.405], [-1.572, 3.379, 13.483], [-10.053, 1.58, 14.941], [-13.474, -1.871, 14.793], [-3.165, 1.491, 14.9], [-6.655, 4.865, 15.029], [-13.124, 1.661, 14.756], [-9.917, -1.761, 15.014], [-3.465, 4.666, 14.977], [-6.837, 1.65, 15.145], [-11.781, -0.088, 16.533], [-1.539, 3.117, 16.543], [-4.953, 3.12, 16.564], [-8.428, 3.244, 16.616], [-11.741, 3.29, 16.452], [-1.582, -0.274, 16.284], [-4.966, -0.126, 16.503], [-8.414, -0.099, 16.621], [-10.185, -1.771, 18.216], [-13.408, -1.899, 18.149], [-3.114, 1.421, 18.101], [-6.686, 1.532, 18.127], [-10.218, 1.606, 18.153], [-13.418, 1.602, 18.108], [-3.189, 4.851, 18.038], [-6.66, 4.855, 18.122], [-11.827, -0.065, 19.72], [-1.584, 3.14, 19.716], [-4.936, 3.143, 19.624], [-8.388, 3.189, 19.743], [-11.763, 3.322, 19.97], [-1.607, -0.25, 19.82], [-4.928, -0.175, 19.644], [-8.391, -0.079, 19.685]]}}, {"contact_face": "(100)", "contact_strains_percent": [1.4, -2.4], "area_angstrom2": 64.1, "formula": "Pt30Sc26Si80", "electron_barrier_eV": 0.27, "hole_barrier_eV": 0.85, "interface_energy_J_per_m2": 0.32, "rough_electron_barriers_at_the_semiconductors_upper_and_lower_faces_from_the_field_in_its_middle_eV": [0.33, 0.22], "k_mesh": [4, 4, 1], "largest_force_eV_per_angstrom": 0.062, "relaxation_settled": true, "thickest_mixed_layer_angstrom": 0.7, "contact_atoms": 56, "contact_atoms_over_3.6_angstrom_from_the_semiconductors": 31, "structure_from_the_learned_potential": {"lattice_angstrom": [[0.0, 6.662, 0.0], [-9.616, -3.331, 0.0], [1.449, -2.325, 39.901]], "species": ["Sc", "Sc", "Sc", "Sc", "Sc", "Sc", "Pt", "Pt", "Pt", "Pt", "Pt", "Pt", "Si", "Si", "Si", "Si", "Si", "Sc", "Si", "Si", "Si", "Si", "Si", "Si", "Si", "Si", "Si", "Si", "Si", "Si", "Si", "Si", "Si", "Si", "Si", "Si", "Si", "Si", "Si", "Si", "Si", "Si", "Si", "Si", "Si", "Si", "Si", "Si", "Si", "Si", "Si", "Si", "Si", "Si", "Si", "Si", "Si", "Si", "Si", "Si", "Si", "Si", "Si", "Si", "Si", "Si", "Si", "Si", "Si", "Si", "Si", "Si", "Si", "Si", "Si", "Si", "Si", "Si", "Si", "Si", "Si", "Si", "Si", "Si", "Si", "Si", "Si", "Si", "Sc", "Si", "Si", "Si", "Si", "Si", "Pt", "Pt", "Pt", "Pt", "Pt", "Pt", "Sc", "Sc", "Sc", "Sc", "Sc", "Sc", "Pt", "Pt", "Pt", "Pt", "Pt", "Pt", "Sc", "Sc", "Sc", "Sc", "Sc", "Sc", "Pt", "Pt", "Pt", "Pt", "Pt", "Pt", "Sc", "Sc", "Sc", "Sc", "Sc", "Sc", "Pt", "Pt", "Pt", "Pt", "Pt", "Pt"], "cartesian_positions_angstrom": [[-5.081, 3.342, -13.722], [-8.278, 0.013, -13.555], [-1.767, 3.339, -13.463], [-8.464, 3.363, -13.4], [-5.059, 0.024, -13.227], [-1.875, 0.015, -13.112], [-6.679, 1.895, -11.985], [-6.679, -1.846, -11.986], [-3.633, 4.713, -11.865], [-3.629, 2.005, -11.829], [-9.51, 1.395, -11.478], [-9.51, -1.324, -11.431], [-7.55, 0.026, -10.736], [-1.799, 3.362, -10.684], [-5.212, 3.362, -10.636], [-3.29, 0.018, -10.614], [-0.858, 0.025, -10.5], [-7.891, 3.354, -10.056], [-7.661, 0.025, -8.349], [-3.832, 0.021, -8.308], [-1.92, 3.356, -8.306], [-5.689, 3.326, -8.252], [-0.15, -0.008, -8.15], [-5.75, 1.099, -7.481], [-7.702, -2.188, -7.483], [-3.81, 4.491, -7.459], [-9.608, 1.08, -7.464], [-2.001, 1.178, -7.417], [-7.693, -2.221, -5.104], [-3.846, 4.442, -5.104], [-5.77, 1.11, -5.104], [0.0, 4.442, -5.104], [-1.923, 1.11, -5.104], [-5.77, -1.11, -4.318], [-1.923, 5.552, -4.318], [-3.846, 2.221, -4.318], [-7.693, 2.221, -4.318], [0.0, 2.221, -4.318], [-5.77, -1.11, -1.963], [-1.923, 5.552, -1.963], [-3.846, 2.221, -1.963], [-7.693, 2.221, -1.963], [0.0, 2.221, -1.963], [-3.846, 0.0, -1.178], [0.0, 6.662, -1.178], [-1.923, 3.331, -1.178], [-5.77, 3.331, -1.178], [-7.693, 0.0, -1.178], [-3.846, 0.0, 1.178], [0.0, 6.662, 1.178], [-1.923, 3.331, 1.178], [-5.77, 3.331, 1.178], [-7.693, 0.0, 1.178], [-1.923, 1.11, 1.963], [-7.693, -2.221, 1.963], [0.0, 4.442, 1.963], [-3.846, 4.442, 1.963], [-5.77, 1.11, 1.963], [-1.923, 1.11, 4.318], [-7.693, -2.221, 4.318], [0.0, 4.442, 4.318], [-3.846, 4.442, 4.318], [-5.77, 1.11, 4.318], [0.0, 2.221, 5.104], [-5.77, -1.11, 5.104], [-7.693, 2.221, 5.104], [-1.923, 5.552, 5.104], [-3.846, 2.221, 5.104], [-3.858, 2.214, 7.449], [-5.786, -1.12, 7.457], [-1.918, 5.558, 7.459], [-9.611, -1.098, 7.466], [-7.696, 2.214, 7.475], [-3.858, -0.015, 8.207], [-1.934, 3.332, 8.214], [-5.774, 3.321, 8.252], [-9.613, -3.311, 8.274], [-7.692, -0.001, 8.287], [-3.887, -0.043, 10.541], [-1.95, 3.343, 10.548], [-5.759, 3.282, 10.608], [-7.692, 0.011, 10.658], [-9.617, -3.32, 10.66], [-3.852, 4.421, 11.38], [-2.031, 1.137, 11.356], [-5.754, 1.077, 11.444], [-0.043, 4.42, 11.411], [-7.608, -2.208, 11.464], [-0.132, 0.643, 13.442], [-2.803, 1.132, 13.646], [-3.714, 4.384, 13.733], [-5.28, 0.988, 13.762], [-0.168, 4.355, 13.76], [-7.092, -2.304, 13.844], [-7.808, 2.119, 14.435], [-1.935, 3.053, 14.752], [-2.021, 5.821, 14.787], [-5.365, -1.007, 15.01], [-8.518, -0.7, 15.04], [-5.193, 2.938, 15.099], [-3.658, 0.992, 16.389], [-6.786, 0.944, 16.585], [-0.532, 1.116, 16.566], [-0.314, 4.525, 16.626], [-7.027, 4.191, 16.672], [-3.527, 4.358, 16.717], [-2.051, -0.538, 18.252], [-5.27, -0.71, 18.104], [-8.492, -0.606, 18.248], [-2.035, 2.607, 18.215], [-5.202, 2.673, 18.175], [-8.537, 2.718, 18.421], [-3.716, 1.01, 19.826], [-6.826, 1.018, 19.869], [-0.495, 4.347, 19.895], [-3.678, 4.368, 19.906], [-6.833, -2.298, 19.889], [-0.475, 1.056, 19.937], [-2.102, -0.616, 21.514], [-5.219, -0.668, 21.629], [-8.444, -0.629, 21.481], [-2.153, 2.683, 21.522], [-5.246, 2.721, 21.577], [-8.471, 2.679, 21.517], [-3.641, 1.027, 23.142], [-6.859, 1.025, 23.16], [-0.489, 4.347, 23.144], [-3.63, 4.358, 23.29], [-6.897, -2.308, 23.156], [-0.488, 1.032, 23.197], [-1.915, -0.772, 24.961], [-5.317, -0.647, 24.801], [-8.524, -0.563, 24.779], [-1.917, 2.806, 24.96], [-5.291, 2.703, 24.8], [-8.521, 2.618, 24.72]]}, "structure_relaxed_in_r2scan": {"lattice_angstrom": [[0.0, 6.662, 0.0], [-9.616, -3.331, 0.0], [1.533, -2.258, 40.082]], "species": ["Sc", "Sc", "Sc", "Sc", "Sc", "Sc", "Pt", "Pt", "Pt", "Pt", "Pt", "Pt", "Si", "Si", "Si", "Si", "Si", "Sc", "Si", "Si", "Si", "Si", "Si", "Si", "Si", "Si", "Si", "Si", "Si", "Si", "Si", "Si", "Si", "Si", "Si", "Si", "Si", "Si", "Si", "Si", "Si", "Si", "Si", "Si", "Si", "Si", "Si", "Si", "Si", "Si", "Si", "Si", "Si", "Si", "Si", "Si", "Si", "Si", "Si", "Si", "Si", "Si", "Si", "Si", "Si", "Si", "Si", "Si", "Si", "Si", "Si", "Si", "Si", "Si", "Si", "Si", "Si", "Si", "Si", "Si", "Si", "Si", "Si", "Si", "Si", "Si", "Si", "Si", "Sc", "Si", "Si", "Si", "Si", "Si", "Pt", "Pt", "Pt", "Pt", "Pt", "Pt", "Sc", "Sc", "Sc", "Sc", "Sc", "Sc", "Pt", "Pt", "Pt", "Pt", "Pt", "Pt", "Sc", "Sc", "Sc", "Sc", "Sc", "Sc", "Pt", "Pt", "Pt", "Pt", "Pt", "Pt", "Sc", "Sc", "Sc", "Sc", "Sc", "Sc", "Pt", "Pt", "Pt", "Pt", "Pt", "Pt"], "cartesian_positions_angstrom": [[-5.068, 3.411, -13.759], [-8.251, -0.055, -13.57], [-1.797, 3.318, -13.463], [-8.472, 3.318, -13.406], [-5.059, 0.024, -13.185], [-1.9, 0.056, -13.019], [-6.673, 1.887, -12.027], [-6.709, -1.875, -11.991], [-3.654, 4.692, -11.81], [-3.658, 1.994, -11.823], [-9.53, 1.389, -11.55], [-9.51, -1.342, -11.372], [-7.527, 0.034, -10.76], [-1.791, 3.348, -10.709], [-5.246, 3.354, -10.64], [-3.318, 0.012, -10.588], [-0.864, -0.011, -10.469], [-7.894, 3.288, -10.051], [-7.664, 0.028, -8.372], [-3.841, 0.032, -8.292], [-1.921, 3.365, -8.332], [-5.693, 3.341, -8.266], [-0.154, 0.009, -8.136], [-5.764, 1.11, -7.477], [-7.698, -2.18, -7.475], [-3.808, 4.49, -7.462], [-9.608, 1.08, -7.472], [-2.006, 1.192, -7.415], [-7.693, -2.221, -5.104], [-3.846, 4.442, -5.104], [-5.77, 1.11, -5.104], [0.0, 4.442, -5.104], [-1.923, 1.11, -5.104], [-5.77, -1.11, -4.318], [-1.923, 5.552, -4.318], [-3.846, 2.221, -4.318], [-7.693, 2.221, -4.318], [0.0, 2.221, -4.318], [-5.77, -1.11, -1.963], [-1.923, 5.552, -1.963], [-3.846, 2.221, -1.963], [-7.693, 2.221, -1.963], [0.0, 2.221, -1.963], [-3.846, 0.0, -1.178], [0.0, 6.662, -1.178], [-1.923, 3.331, -1.178], [-5.77, 3.331, -1.178], [-7.693, 0.0, -1.178], [-3.846, 0.0, 1.178], [0.0, 6.662, 1.178], [-1.923, 3.331, 1.178], [-5.77, 3.331, 1.178], [-7.693, 0.0, 1.178], [-1.923, 1.11, 1.963], [-7.693, -2.221, 1.963], [0.0, 4.442, 1.963], [-3.846, 4.442, 1.963], [-5.77, 1.11, 1.963], [-1.923, 1.11, 4.318], [-7.693, -2.221, 4.318], [0.0, 4.442, 4.318], [-3.846, 4.442, 4.318], [-5.77, 1.11, 4.318], [0.0, 2.221, 5.104], [-5.77, -1.11, 5.104], [-7.693, 2.221, 5.104], [-1.923, 5.552, 5.104], [-3.846, 2.221, 5.104], [-3.86, 2.224, 7.446], [-5.795, -1.118, 7.451], [-1.919, 5.563, 7.457], [-9.617, -1.094, 7.46], [-7.703, 2.222, 7.473], [-3.864, -0.011, 8.181], [-1.934, 3.334, 8.213], [-5.778, 3.323, 8.248], [-9.618, -3.305, 8.272], [-7.701, 0.002, 8.27], [-3.905, -0.035, 10.508], [-1.952, 3.349, 10.551], [-5.766, 3.294, 10.604], [-7.718, 0.013, 10.634], [-9.626, -3.322, 10.658], [-3.856, 4.436, 11.363], [-2.056, 1.133, 11.343], [-5.777, 1.075, 11.404], [-0.053, 4.424, 11.424], [-7.614, -2.201, 11.469], [-0.158, 0.725, 13.464], [-2.866, 1.144, 13.607], [-3.667, 4.508, 13.698], [-5.367, 0.982, 13.719], [-0.143, 4.393, 13.77], [-7.082, -2.176, 13.825], [-7.742, 2.191, 14.343], [-1.99, 3.081, 14.688], [-2.0, 5.876, 14.812], [-5.316, -0.987, 15.014], [-8.601, -0.671, 15.11], [-5.128, 2.968, 14.961], [-3.693, 0.994, 16.39], [-6.778, 0.945, 16.508], [-0.61, 1.214, 16.574], [-0.314, 4.624, 16.629], [-7.04, 4.172, 16.619], [-3.512, 4.309, 16.721], [-2.14, -0.502, 18.177], [-5.317, -0.809, 18.086], [-8.473, -0.524, 18.187], [-2.131, 2.567, 18.378], [-5.234, 2.658, 18.203], [-8.33, 2.562, 18.449], [-3.737, 0.923, 19.907], [-6.785, 0.922, 19.943], [-0.494, 4.323, 19.908], [-3.671, 4.353, 20.004], [-6.784, -2.32, 19.966], [-0.417, 0.972, 19.864], [-1.96, -0.571, 21.562], [-5.121, -0.831, 21.886], [-8.538, -0.671, 21.474], [-2.1, 2.508, 21.489], [-5.242, 2.788, 21.704], [-8.436, 2.64, 21.589], [-3.609, 0.956, 23.213], [-6.852, 0.953, 23.222], [-0.458, 4.352, 23.245], [-3.56, 4.233, 23.463], [-6.91, -2.321, 23.286], [-0.475, 1.067, 23.303], [-1.904, -0.705, 25.027], [-5.203, -0.607, 24.987], [-8.404, -0.588, 24.958], [-1.756, 3.01, 25.257], [-5.344, 2.57, 24.836], [-8.506, 2.613, 24.905]]}}, {"contact_face": "(100)", "contact_strains_percent": [5.2, -3.2], "area_angstrom2": 76.9, "formula": "Pt35Sc31Si84", "electron_barrier_eV": 0.11, "hole_barrier_eV": 1.0, "interface_energy_J_per_m2": 0.15, "rough_electron_barriers_at_the_semiconductors_upper_and_lower_faces_from_the_field_in_its_middle_eV": [0.28, -0.05], "k_mesh": [4, 4, 1], "largest_force_eV_per_angstrom": 0.106, "relaxation_settled": true, "thickest_mixed_layer_angstrom": 1.3, "contact_atoms": 66, "contact_atoms_over_3.6_angstrom_from_the_semiconductors": 37, "structure_from_the_learned_potential": {"lattice_angstrom": [[-7.693, 0.0, 0.0], [1.923, -9.993, 0.0], [0.233, -1.121, 36.648]], "species": ["Pt", "Pt", "Pt", "Pt", "Pt", "Pt", "Pt", "Sc", "Sc", "Sc", "Sc", "Sc", "Sc", "Sc", "Pt", "Pt", "Pt", "Pt", "Pt", "Pt", "Pt", "Si", "Si", "Si", "Si", "Si", "Si", "Sc", "Sc", "Si", "Si", "Si", "Si", "Si", "Si", "Si", "Si", "Si", "Si", "Si", "Si", "Si", "Si", "Si", "Si", "Si", "Si", "Si", "Si", "Si", "Si", "Si", "Si", "Si", "Si", "Si", "Si", "Si", "Si", "Si", "Si", "Si", "Si", "Si", "Si", "Si", "Si", "Si", "Si", "Si", "Si", "Si", "Si", "Si", "Si", "Si", "Si", "Si", "Si", "Si", "Si", "Si", "Si", "Si", "Si", "Si", "Si", "Si", "Si", "Si", "Si", "Si", "Si", "Si", "Si", "Si", "Si", "Si", "Si", "Si", "Si", "Sc", "Si", "Si", "Si", "Si", "Si", "Si", "Pt", "Pt", "Pt", "Pt", "Pt", "Pt", "Pt", "Sc", "Sc", "Sc", "Sc", "Sc", "Sc", "Sc", "Pt", "Pt", "Pt", "Pt", "Pt", "Pt", "Pt", "Sc", "Sc", "Sc", "Sc", "Sc", "Sc", "Sc", "Pt", "Pt", "Pt", "Pt", "Pt", "Pt", "Pt", "Sc", "Sc", "Sc", "Sc", "Sc", "Sc", "Sc"], "cartesian_positions_angstrom": [[-3.779, -2.294, -15.414], [-0.686, -8.117, -15.094], [-2.616, -5.083, -15.162], [-1.138, -0.846, -15.08], [-5.57, -6.521, -15.04], [0.379, -3.648, -15.086], [-4.386, -9.397, -14.602], [-3.17, -7.227, -13.582], [-0.266, -5.83, -13.594], [-3.821, -0.214, -13.716], [-1.864, -2.879, -13.509], [-4.971, -4.172, -13.596], [-6.746, -1.584, -13.033], [1.118, -8.775, -13.035], [-2.828, -4.945, -12.057], [-5.441, -6.471, -12.109], [-4.08, -9.012, -11.664], [-4.164, -2.464, -11.596], [-1.329, -8.258, -11.661], [0.058, -4.289, -11.428], [-1.943, -0.848, -11.534], [0.089, -6.562, -10.857], [-3.158, -6.938, -10.738], [-1.869, -3.126, -10.683], [-4.205, -0.268, -10.69], [-7.517, -0.532, -10.578], [-6.274, -2.577, -10.487], [-4.878, -4.78, -10.188], [-5.67, -7.977, -9.648], [0.007, -6.652, -8.385], [-2.001, -3.339, -8.324], [-3.9, -0.052, -8.337], [-3.68, -6.7, -8.301], [-5.837, -3.223, -8.182], [-0.035, -0.152, -8.179], [-5.736, -5.564, -7.518], [-0.046, -8.903, -7.516], [-1.847, -5.532, -7.472], [-3.856, -8.941, -7.456], [-3.866, -2.211, -7.427], [-0.115, -2.317, -7.386], [0.0, -2.221, -5.104], [0.0, -8.883, -5.104], [-3.846, -2.221, -5.104], [-3.846, -8.883, -5.104], [-5.77, -5.552, -5.104], [-1.923, -5.552, -5.104], [-5.77, -1.11, -4.318], [-5.77, -7.773, -4.318], [-1.923, -1.11, -4.318], [-1.923, -7.773, -4.318], [-3.846, -4.442, -4.318], [0.0, -4.442, -4.318], [-5.77, -1.11, -1.963], [-5.77, -7.773, -1.963], [-1.923, -1.11, -1.963], [-1.923, -7.773, -1.963], [-3.846, -4.442, -1.963], [0.0, -4.442, -1.963], [-3.846, 0.0, -1.178], [-3.846, -6.662, -1.178], [0.0, 0.0, -1.178], [0.0, -6.662, -1.178], [-1.923, -3.331, -1.178], [-5.77, -3.331, -1.178], [-3.846, 0.0, 1.178], [-3.846, -6.662, 1.178], [0.0, 0.0, 1.178], [0.0, -6.662, 1.178], [-1.923, -3.331, 1.178], [-5.77, -3.331, 1.178], [0.0, -8.883, 1.963], [-1.923, -5.552, 1.963], [-3.846, -8.883, 1.963], [-5.77, -5.552, 1.963], [0.0, -2.221, 1.963], [-3.846, -2.221, 1.963], [0.0, -8.883, 4.318], [-1.923, -5.552, 4.318], [-3.846, -8.883, 4.318], [-5.77, -5.552, 4.318], [0.0, -2.221, 4.318], [-3.846, -2.221, 4.318], [-5.77, -7.773, 5.104], [0.0, -4.442, 5.104], [-1.923, -7.773, 5.104], [-3.846, -4.442, 5.104], [-5.77, -1.11, 5.104], [-1.923, -1.11, 5.104], [-1.804, -7.796, 7.402], [-5.756, -7.79, 7.432], [-5.74, -1.066, 7.453], [-0.082, -4.424, 7.497], [-3.868, -4.434, 7.486], [-1.89, -1.104, 7.501], [-3.757, -6.793, 8.142], [-5.879, -3.267, 8.277], [0.049, -6.652, 8.274], [-1.885, -9.976, 8.252], [-5.722, -9.968, 8.3], [-1.994, -3.298, 8.378], [-4.66, -5.132, 10.106], [-3.311, -7.391, 10.464], [-2.083, -9.562, 10.557], [-0.047, -6.792, 10.639], [-6.2, -2.88, 10.66], [-5.489, -9.719, 10.66], [-2.154, -3.237, 10.773], [-1.965, -5.587, 11.336], [-5.476, -7.44, 11.504], [0.012, -9.071, 11.571], [-0.507, -1.831, 11.704], [-5.598, -0.841, 11.778], [-4.19, -3.463, 12.062], [0.882, -4.867, 11.974], [-3.027, -1.187, 13.006], [-2.742, -8.355, 12.979], [-4.587, -5.757, 13.497], [0.026, -6.988, 13.481], [-1.602, -4.09, 13.498], [-5.716, -9.692, 13.637], [-6.366, -2.706, 13.625], [-5.165, -0.524, 14.656], [-0.685, -9.069, 14.999], [-2.225, -6.243, 15.039], [-3.943, -3.434, 15.009], [-1.15, -1.804, 14.975], [0.778, -4.844, 15.164], [-5.73, -7.629, 15.36], [-4.605, -5.529, 16.683], [-1.597, -3.93, 16.716], [-6.242, -2.548, 16.649], [-3.249, -8.444, 16.378], [-0.149, -6.867, 16.782], [-3.36, -1.229, 16.511], [1.378, -9.829, 16.932], [0.866, -4.759, 18.283], [-4.031, -3.351, 18.178], [-0.44, -2.057, 18.519], [-5.211, -7.719, 18.42], [-2.436, -6.311, 18.348], [-5.596, -0.506, 18.281], [-1.125, -8.999, 18.086], [-4.657, -5.537, 19.917], [-1.437, -4.194, 19.814], [-6.003, -2.57, 20.234], [-2.993, -8.526, 20.01], [0.043, -7.103, 19.863], [-2.935, -1.241, 19.638], [1.804, -9.822, 20.077]]}, "structure_relaxed_in_r2scan": {"lattice_angstrom": [[-7.693, 0.0, 0.0], [1.923, -9.993, 0.0], [0.295, -1.122, 36.629]], "species": ["Pt", "Pt", "Pt", "Pt", "Pt", "Pt", "Pt", "Sc", "Sc", "Sc", "Sc", "Sc", "Sc", "Sc", "Pt", "Pt", "Pt", "Pt", "Pt", "Pt", "Pt", "Si", "Si", "Si", "Si", "Si", "Si", "Sc", "Sc", "Si", "Si", "Si", "Si", "Si", "Si", "Si", "Si", "Si", "Si", "Si", "Si", "Si", "Si", "Si", "Si", "Si", "Si", "Si", "Si", "Si", "Si", "Si", "Si", "Si", "Si", "Si", "Si", "Si", "Si", "Si", "Si", "Si", "Si", "Si", "Si", "Si", "Si", "Si", "Si", "Si", "Si", "Si", "Si", "Si", "Si", "Si", "Si", "Si", "Si", "Si", "Si", "Si", "Si", "Si", "Si", "Si", "Si", "Si", "Si", "Si", "Si", "Si", "Si", "Si", "Si", "Si", "Si", "Si", "Si", "Si", "Si", "Sc", "Si", "Si", "Si", "Si", "Si", "Si", "Pt", "Pt", "Pt", "Pt", "Pt", "Pt", "Pt", "Sc", "Sc", "Sc", "Sc", "Sc", "Sc", "Sc", "Pt", "Pt", "Pt", "Pt", "Pt", "Pt", "Pt", "Sc", "Sc", "Sc", "Sc", "Sc", "Sc", "Sc", "Pt", "Pt", "Pt", "Pt", "Pt", "Pt", "Pt", "Sc", "Sc", "Sc", "Sc", "Sc", "Sc", "Sc"], "cartesian_positions_angstrom": [[-3.954, -2.292, -15.345], [-0.785, -8.041, -15.041], [-2.645, -5.085, -15.18], [-1.298, -0.765, -15.057], [-5.651, -6.521, -15.035], [0.389, -3.616, -15.11], [-4.461, -9.396, -14.67], [-3.245, -7.239, -13.63], [-0.299, -5.783, -13.575], [-3.879, -0.183, -13.684], [-1.919, -2.865, -13.552], [-5.005, -4.211, -13.553], [-6.783, -1.576, -13.108], [1.111, -8.746, -13.065], [-2.78, -4.987, -12.109], [-5.429, -6.459, -12.024], [-4.052, -9.021, -11.657], [-4.129, -2.454, -11.59], [-1.371, -8.173, -11.699], [0.086, -4.3, -11.349], [-1.901, -0.859, -11.584], [0.122, -6.584, -10.849], [-3.227, -6.951, -10.73], [-1.878, -3.14, -10.7], [-4.126, -0.237, -10.707], [-7.503, -0.516, -10.602], [-6.235, -2.554, -10.518], [-4.783, -4.732, -10.139], [-5.685, -7.991, -9.574], [0.0, -6.651, -8.376], [-2.011, -3.357, -8.357], [-3.895, -0.058, -8.362], [-3.674, -6.723, -8.299], [-5.853, -3.23, -8.188], [-0.038, -0.187, -8.187], [-5.744, -5.584, -7.508], [-0.051, -8.917, -7.512], [-1.862, -5.536, -7.471], [-3.854, -8.969, -7.454], [-3.868, -2.214, -7.439], [-0.132, -2.335, -7.39], [0.0, -2.221, -5.104], [0.0, -8.883, -5.104], [-3.846, -2.221, -5.104], [-3.846, -8.883, -5.104], [-5.77, -5.552, -5.104], [-1.923, -5.552, -5.104], [-5.77, -1.11, -4.318], [-5.77, -7.773, -4.318], [-1.923, -1.11, -4.318], [-1.923, -7.773, -4.318], [-3.846, -4.442, -4.318], [0.0, -4.442, -4.318], [-5.77, -1.11, -1.963], [-5.77, -7.773, -1.963], [-1.923, -1.11, -1.963], [-1.923, -7.773, -1.963], [-3.846, -4.442, -1.963], [0.0, -4.442, -1.963], [-3.846, 0.0, -1.178], [-3.846, -6.662, -1.178], [0.0, 0.0, -1.178], [0.0, -6.662, -1.178], [-1.923, -3.331, -1.178], [-5.77, -3.331, -1.178], [-3.846, 0.0, 1.178], [-3.846, -6.662, 1.178], [0.0, 0.0, 1.178], [0.0, -6.662, 1.178], [-1.923, -3.331, 1.178], [-5.77, -3.331, 1.178], [0.0, -8.883, 1.963], [-1.923, -5.552, 1.963], [-3.846, -8.883, 1.963], [-5.77, -5.552, 1.963], [0.0, -2.221, 1.963], [-3.846, -2.221, 1.963], [0.0, -8.883, 4.318], [-1.923, -5.552, 4.318], [-3.846, -8.883, 4.318], [-5.77, -5.552, 4.318], [0.0, -2.221, 4.318], [-3.846, -2.221, 4.318], [-5.77, -7.773, 5.104], [0.0, -4.442, 5.104], [-1.923, -7.773, 5.104], [-3.846, -4.442, 5.104], [-5.77, -1.11, 5.104], [-1.923, -1.11, 5.104], [-1.808, -7.803, 7.401], [-5.755, -7.793, 7.449], [-5.735, -1.05, 7.459], [-0.056, -4.42, 7.494], [-3.848, -4.42, 7.472], [-1.876, -1.095, 7.512], [-3.748, -6.777, 8.14], [-5.856, -3.25, 8.272], [0.038, -6.647, 8.281], [-1.878, -9.971, 8.276], [-5.71, -9.966, 8.348], [-1.971, -3.304, 8.364], [-4.74, -5.144, 10.073], [-3.352, -7.392, 10.477], [-2.104, -9.541, 10.576], [-0.079, -6.771, 10.635], [-6.171, -2.864, 10.643], [-5.542, -9.752, 10.712], [-2.155, -3.216, 10.742], [-2.018, -5.562, 11.237], [-5.513, -7.433, 11.485], [-0.031, -9.034, 11.627], [-0.468, -1.914, 11.702], [-5.6, -0.846, 11.78], [-4.17, -3.448, 11.995], [0.82, -4.84, 11.97], [-3.014, -1.197, 13.044], [-2.754, -8.376, 13.021], [-4.591, -5.714, 13.456], [0.039, -6.99, 13.502], [-1.611, -4.115, 13.491], [-5.709, -9.738, 13.617], [-6.307, -2.71, 13.641], [-5.122, -0.532, 14.692], [-0.574, -9.149, 14.967], [-2.256, -6.258, 15.05], [-3.917, -3.426, 15.006], [-1.035, -1.895, 15.01], [0.706, -4.824, 15.148], [-5.619, -7.608, 15.266], [-4.628, -5.509, 16.665], [-1.602, -4.015, 16.716], [-6.235, -2.58, 16.686], [-3.152, -8.451, 16.422], [-0.09, -6.929, 16.735], [-3.276, -1.246, 16.563], [1.503, -9.802, 16.843], [0.766, -4.802, 18.285], [-4.009, -3.364, 18.205], [-0.553, -2.015, 18.417], [-5.225, -7.688, 18.369], [-2.367, -6.253, 18.31], [-5.599, -0.502, 18.263], [-1.043, -9.016, 18.138], [-4.669, -5.534, 19.904], [-1.487, -4.118, 19.848], [-6.107, -2.546, 20.139], [-3.022, -8.475, 19.934], [0.017, -7.048, 19.869], [-3.066, -1.223, 19.724], [1.735, -9.799, 20.009]]}}], "notes_on_the_results": {"notes": ["the chemical potentials given are in the middle of the range that the two crystals allow; the search could add or remove atoms at those, as if from a reservoir, and the interface energy includes what that gained; had the two crystals been their only source, with pure elements left over, the same cells would give about 0.7 J/m², or less if those elements reacted in turn", "at electron barriers under 0.11 eV the Fermi level is inside r²SCAN's own conduction band, whose electrons may hold the barrier up"]}, "run_times": ["structure search with the learned potential PET-MAD, 7 runs (95 to 184 atoms): 513 to 984 s each on 16 vCPUs (AMD EPYC).", "r²SCAN relaxation in our DFT code, 4 runs (136 to 184 atoms): 117 to 215 s each on 16 vCPUs (AMD EPYC, Intel Xeon).", "r²SCAN single point in our DFT code (184 atoms): 1,023 s on 16 vCPUs (Intel Xeon).", "r²SCAN single point in our DFT code, 3 runs (136 to 172 atoms): 132 to 218 s each on 16 vCPUs (AMD EPYC)."]}